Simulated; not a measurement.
{"formula": "FeTe2", "space_group": "Pnnm", "property": "point defect", "of": {"defect": "O on Te's site"}, "method": {"name": "r²SCAN supercell at one k-point, searched from several starting structures in PBEsol, corrected for its size, and set against HSE06's band edges", "program": "VASP 6.6.1, with our DFT code for the band edges and the permittivity, and pydefect 0.10.1 for the correction", "known_error": "This sort of defect wasn't checked systematically, but donors' levels deeper than 0.1 eV were 0.4 eV from measured ones on average, and anion vacancies' 0.6 eV; formation energies were 0.5 eV off for Schottky and Frenkel pairs, nearly all in halides, and a like calculation of neutral oxygen vacancies was 0.8 eV off."}, "notes": ["Charges from +2 to −2 were calculated, in a supercell of 48 atoms whose images lie 10.5 Å apart. There, at one mean-value k-point, away from Γ, VASP relaxed 22 defect structures with PBEsol, and then, with r²SCAN, the best at each charge that the defect held. A relaxation stops, often at its first step in the second functional, once it is predicted to gain under 4 meV more in the first or 8 meV in the second, and that gain is counted. One that runs out of steps may have up to 50 meV left. The size correction (after Kumagai and Oba) uses a static permittivity of 21 to 32 by axis.", "This method has missed carriers that trap themselves on low-spin Co in its oxides, so it may miss one on Fe here, and a level near a band edge may in truth be deeper.", "O₂ is taken as no richer than at 1000 K and 1 bar, and all else is at 0 K."], "caution": "Some of these results are doubtful; see the notes after them.", "values": {"host_band_gap_eV": 1.09, "stable_charges": [1, -1], "further_charges_may_be_stable": true, "transition_levels": [{"charges": "+1/-1", "above_valence_band_eV": 0.4, "below_conduction_band_eV": 0.69}], "formation_energy_with_fermi_level_at_valence_band_top_eV": {"+1": 2.94, "0": 3.36, "-1": 3.74, "-2": 4.86}, "formation_energy_with_fermi_level_in_mid_gap_eV": 3.19, "growth_for_these_energies": {"favours_the_defect": "most", "chemical_potentials_from_elements_at_0_K_eV": {"O": -2.67, "Te": 0.0}, "in_equilibrium_with": ["the phases into which the crystal would decompose, in its place", "elemental Te", "solid FeTe from the Materials Project", "solid Fe₃O₄ from the Materials Project"]}, "unpaired_electrons": {"+1": 3, "-1": 1}}, "structure": {"cell": {"a": 5.246, "b": 6.246, "c": 3.88}, "sites": [["Fe", "2a", 0, 0, 0], ["Te", "4g", 0.2241, 0.363, 0]], "relaxed_in": "r²SCAN", "starting_structure": "a calculated one from the Materials Project"}, "ground_state": {"method": "r²SCAN", "program": "our DFT code", "energy_above_hull_meV_per_atom": 25, "magnetic_order": "none"}, "notes_on_the_results": {"notes": ["Aligned by the mean electrostatic potential, HSE06's valence-band top lies 0.34 eV below r²SCAN's, and its conduction-band bottom 0.35 eV above r²SCAN's, whose gap is 0.40 eV with the supercell's settings. These values leave out spin–orbit coupling, which narrows the ground state's gap by 0.02 eV. Unless it is said below, a deep level stays put while those edges move, so its depth changes by that edge's shift.", "The level (+1/−1) takes more than one electron at once, but there the charge 0 lies 0.02 eV higher, so near that a negative U isn't shown. At a charge of +1 the hole has a wide orbital made of the band's own states, so that hole's energy is counted from the valence-band top, and moves with it from r²SCAN to HSE06.", "At a charge of −1, with one unpaired electron and 63% of the atoms' spin on two Fe, it has 2 Fe at 1.79 to 1.99 Å, where Te had 3 Fe at 2.56 Å and 1 Te at 2.91 Å (of which 1 Fe is now 3.21 Å away and 1 Te is now 3.22 Å away), and lies 0.7 Å off the site. At a charge of +1, with three unpaired electrons and 74% of the atoms' spin on three Fe, it has 3 Fe at 1.88 to 2.69 Å, where Te had 3 Fe at 2.56 Å and 1 Te at 2.91 Å (of which 1 Te is now 3.15 Å away), and lies 0.4 Å off the site.", "These energies put the crystal 25 meV per atom above its competing phases of other formulas, which is within the functional's error, so it is taken as level with them, which narrows the chemical potentials' range or fixes them.", "The following capture's numbers are only for information, and aren't settled, since a carrier has a wide orbital, which so small a cell confines. At a charge of +1 the defect can capture an electron from the conduction-band bottom, which frees 0.67 eV. The atoms then move, by 3.7 amu^½ Å in mass-weighted distance, and give 0.35 eV to phonons, so the emission peaks at 0.32 eV. By the forces that set off that motion, the phonons' mean energy is 12 meV, and so the Huang–Rhys factor is 30. That makes the band 0.15 eV wide at half its height in the cold, and 0.32 eV at 300 K. The two states' parabolas cross 0.07 eV up, which is the classical barrier to capture without light. Any error in HSE06's gap passes into these energies. This capture is at the level (+1/0), 0.42 eV above the valence-band top and 0.67 eV below the conduction-band bottom. That isn't among the levels above, since the state at a charge of 0 misses being stable by 0.02 eV where it comes nearest. In that state, with four unpaired electrons and 58% of the atoms' spin on two Fe, it has 2 Fe at 1.84 to 1.86 Å, where Te had 3 Fe at 2.56 Å and 1 Te at 2.91 Å (of which 1 Fe is now 3.02 Å away and 1 Te is now 3.23 Å away), and lies 0.5 Å off the site.", "With the Fermi level at the valence-band top, the formation energy is 4.16 eV at a charge of +2. By these runs that charge is never stable, and in a larger cell the defect may not keep it.", "Each charge's spin was chosen at a k-point that splits degenerate levels, and in PBEsol unless another came close there, so a higher one may be the true one. An electron that might trap itself beside it wasn't sought. Only the nearest neighbours are listed, so longer bonds may be left out. HSE06 may make the gap of a non-magnetic compound of Fe far too wide, as it does pyrite's by over 1 eV, so levels may lie nearer one edge or both than is given. The edges' error also passes into the formation energies of charged states, and of those with a shallow or localised carrier.", "The remaining notes are on the crystal's structure and ground state.", "In r²SCAN, a gap as narrow as this crystal's is often half the real one, or less."]}, "run_times": {"this_property": ["Our DFT code, r²SCAN single point (6 atoms, 72 k-points): 6 s on 4 vCPUs (AMD EPYC).", "Our DFT code, HSE06 single point with band energies (6 atoms, 175 k-points, bands at 8 k-points): 2.1 min on 16 vCPUs (AMD EPYC).", "Our DFT code, r²SCAN single point with band energies (6 atoms, 180 k-points, bands at 4 k-points): 8 s on 4 vCPUs (AMD EPYC).", "Our DFT code, r²SCAN DFPT Γ-point phonons, permittivity and Born charges with their ground state (6 atoms, 200 k-points, further k-points of its own for the field's response): 41 s on 16 vCPUs (AMD EPYC).", "pydefect, finite-size charge corrections, 25 runs: 2 to 4 s each on 4 vCPUs, summing to 58 s.", "Its runs, timed or not, include those on the perfect crystal, and any on an element, but not those behind its hull of competing phases."]}}